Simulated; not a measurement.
{"formula": "BaGa4O7", "space_group": "Pmn2_1", "property": "point defect", "of": {"defect": "La on Ba's site"}, "method": {"name": "r²SCAN supercell at one k-point, searched from several starting structures in PBEsol, relaxed in VASP, given its energies by single points in our DFT code, corrected for its size, and set against HSE06's band edges", "program": "VASP 6.6.1 for the supercells' structures, with our DFT code for their energies, our DFT code for the band edges and the permittivity, and pydefect 0.10.1 for the correction", "known_error": "Twenty donors' levels were 0.15 eV from measured ones on average, but the seven deeper than 0.1 eV were 0.4 off and the worst 1.4; formation energies were 0.5 eV off for Schottky and Frenkel pairs, nearly all in halides, and a like calculation of neutral oxygen vacancies was 0.8 eV off. All those tests but the oxygen vacancies' had VASP's energies for the supercells, and not our DFT code's. The cells weren't relaxed again in our DFT code, which would usually change the energies only slightly."}, "notes": ["Charges from +1 to −1 were calculated, in a supercell of 96 atoms whose images lie 10.5 Å apart. There, at one mean-value k-point, away from Γ, VASP relaxed eleven defect structures with PBEsol, and then, with r²SCAN, the best at each charge that the defect held. A relaxation stops, often at its first step in the second functional, once it is predicted to gain under 4 meV more in the first or 8 meV in the second, and that gain is counted. One that runs out of steps may have up to 50 meV left. The size correction (after Kumagai and Oba) uses a static permittivity of 10.8 to 15.2 by axis.", "The remaining notes are on the crystal's structure and ground state.", "The gap in r²SCAN is typically 20 to 30% too narrow, by our tests."], "caution": "Some of these results are doubtful; see the notes after them.", "structure": {"cell": {"a": 13.109, "b": 5.237, "c": 4.985}, "sites": [["Ba", "2a", 0, 0.1772, 0], ["Ga", "4b", 0.1172, 0.6782, 0.4955], ["Ga", "4b", 0.249, 0.1871, 0.4841], ["O", "2a", 0, 0.8244, 0.3799], ["O", "4b", 0.1265, 0.7232, 0.8597], ["O", "4b", 0.1282, 0.3399, 0.4109], ["O", "4b", 0.2319, 0.8505, 0.3551]], "relaxed_in": "r²SCAN", "starting_structure": "a calculated one from the Alexandria database"}, "values": {"host_band_gap_eV": 4.58, "stable_charges": [1, 0, -1], "transition_levels": [{"charges": "+1/0", "above_valence_band_eV": 4.55, "below_conduction_band_eV": 0.03, "kind": "shallow donor"}, {"charges": "0/-1", "above_valence_band_eV": 4.58, "below_conduction_band_eV": 0.0}], "formation_energy_with_fermi_level_at_valence_band_top_eV": {"+1": -2.63, "0": 1.92, "-1": 6.5}, "formation_energy_with_fermi_level_in_mid_gap_eV": -0.34, "growth_for_these_energies": {"favours_the_defect": "most", "chemical_potentials_from_elements_at_0_K_eV": {"La": -4.54, "Ba": -3.44}, "in_equilibrium_with": ["the phases into which the crystal would decompose, in its place", "solid Ba₂Ga₆O₁₁ from the Materials Project", "solid BaGa₁₂O₁₉ from the Materials Project", "solid GaO from our own calculations", "solid LaGaO₃ from the Materials Project"]}}, "ground_state": {"method": "r²SCAN", "program": "our DFT code", "energy_above_hull_meV_per_atom": 37, "magnetic_order": "none"}, "notes_on_the_results": {"notes": ["Aligned by the mean electrostatic potential, HSE06's valence-band top lies 0.78 eV below r²SCAN's, and its conduction-band bottom 0.35 eV above r²SCAN's, whose gap is 3.45 eV with the supercell's settings. Unless it is said below, a deep level stays put while those edges move, so its depth changes by that edge's shift.", "The formation energies and levels are from single points in our DFT code with r²SCAN, at the same k-point, on the structures that VASP relaxed: the perfect cell's and the defect's at charges of +1 and −1. The elements' energies are our DFT code's too, as the chemical potentials are. The structures, the spins, the orbitals that decide which states count and the band masses are VASP's. So are r²SCAN's own gap and band edges above.", "The level (+1/0) is shallow: no deeper state of its electron was found by a search that began in PBEsol, and a hydrogen-like model with a calculated band mass of 0.36 free-electron masses binds it by roughly 0.031 eV.", "At a charge of +1, it has 5 O at 2.29 to 2.53 Å, where Ba had 5 O at 2.65 to 2.98 Å, and lies 0.4 Å off the site. At a charge of −1, it has 5 O at 2.18 to 2.69 Å, where Ba had 5 O at 2.65 to 2.98 Å, and one O atom has moved 2.1 Å off its site.", "These energies put the crystal 31 meV per atom above its competing phases of other formulas, so it is taken as level with them, which narrows the chemical potentials' range or fixes them.", "Where La has a partly filled d or f shell, its levels are less sure, since r²SCAN misplaces such a shell. At a charge of −1 the extra electrons spread widely from each of the search's usual starting structures that settled in PBEsol, whose conduction band lies too low. So four distorted starting structures were relaxed again at a k-point where that band lies 0.77 eV higher. The lowest structure that kept those electrons localised was relaxed in r²SCAN at the usual k-point, and kept them there too.", "O₂ is taken as no richer than at 1000 K and 1 bar, and all else is at 0 K. With the Fermi level less than 2.63 eV above the valence-band top its energy is below zero, so it would form until it had pushed the Fermi level back.", "The level (0/−1) lies so near the conduction-band bottom that the charge −1 may not be stable. Only the nearest neighbours are listed, so longer bonds may be left out. HSE06 often makes so wide a gap too narrow, by a few tenths of an eV or, in the widest, by over 2 eV, so levels may lie further from one edge or both than is given, and one just inside the true gap may be missed. The edges' error also passes into the formation energies of charged states, and of those with a shallow or localised carrier.", "The remaining notes are on the crystal's structure and ground state.", "The crystal lies 37 meV per atom above another structure of this formula, one built by analogy with a form of BaFe₄O₇, in space group P6_3/m."]}, "run_times": {"this_property": ["Our DFT code, r²SCAN single point (24 atoms, 32 k-points): 17 s on 4 vCPUs (AMD EPYC).", "Our DFT code, HSE06 single point (24 atoms, 18 k-points): 84 s on 16 vCPUs (AMD EPYC).", "Our DFT code, r²SCAN single point with band energies (24 atoms, 64 k-points, bands at 4 k-points): 24 s on 4 vCPUs (AMD EPYC).", "Our DFT code, r²SCAN DFPT Γ-point phonons, permittivity and Born charges with their ground state (24 atoms, 32 k-points, further k-points of its own for the field's response): 2.0 min on 16 vCPUs (AMD EPYC).", "pydefect, finite-size charge corrections, 13 runs: 2 to 3 s each on 4 vCPUs (AMD EPYC), summing to 32 s.", "Our DFT code, r²SCAN single point, 3 runs (96 atoms, 1 k-point): from 36 s to 2.5 min (both of those: charged cell) on 4 vCPUs (Intel Xeon), summing to 5.3 min.", "Its runs, timed or not, include those on the perfect crystal, and any on an element, but not those behind its hull of competing phases."]}}